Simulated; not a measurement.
{"formula": "BiCrGeO6", "space_group": "P4_2nm", "property": "lattice thermal conductivity", "of": {"temperature_K": 300}, "method": {"name": "the phonons' Boltzmann equation with three-phonon, four-phonon and isotope scattering but none by spins, and wave-like tunnelling between branches, on forces from r²SCAN+U", "program": "The DFT code, phono3py 4.13 and FourPhonon 1.3, with our own scripts for the force constants", "known_error": "In our test of r²SCAN near 300 K on 44 crystals that are bonded in three dimensions, it lay typically 13% above single crystals' measured values and 50% above polycrystals', and one in ten was off by a factor of 2. None of those was a metal or a magnet, or held hydrogen."}, "notes": ["The conductivity is a mean over directions, for the perfect lattice as it is at 0 K, whether or not that survives to this temperature.", "The force constants were fitted to the forces in 78 randomly displaced supercells, with Born charges found by perturbation theory with PBEsol+U, on the crystal as relaxed in that, with a U of 2.8 eV on Cr.", "The forces are those of the antiferromagnetic state that was calculated, at 0 K. Heat that the spins carry is left out, and so is their scattering of phonons. That scattering would lower the lattice's part, above all where the spins are disordered. In our test at 300 K, MnF₂, MnO and MnTe, and NiO and Fe₂O₃ with a U, came out at 0.7 to 1.4 times their measured conductivities, but Cr₂O₃ at 3.4 times.", "The strongest bonds set the cubic forces' share, which says little of a loosely held atom.", "The carriers' medians are weighted by the heat that each mode carries, and that of the free path needn't be the product of the other two. These medians follow whichever modes still carry the heat, so more scattering can raise them.", "Branches are counted from the lowest at each wavevector.", "The phonons' mesh has 405 wavevectors, and a listed mode's share of the heat is that of all its equivalent wavevectors together. The modes nearest Γ also stand for the longer waves that the mesh misses, so their shares, and those of the lowest frequencies, depend on the mesh.", "Tunnelling between branches is in the conductivity, and is left out of the shares of the heat and of the medians.", "The crystal is taken as perfectly ordered, and any mixing of its elements on one kind of site, as in a solid solution, would usually lower the conductivity, and greatly if their masses differ widely.", "The heat capacity and the diffusivity too are the vibrations' alone.", "Wavevectors q are in the reciprocal axes of the conventional cell.", "The vibrations are calculated without spin–orbit coupling, which can shift them with such heavy atoms.", "The remaining notes are on the crystal's structure and ground state.", "In our tests on oxides, the gap in r²SCAN with a U missed measured ones by 0.5 eV on average, and was about as often too wide as too narrow.", "r²SCAN+U can choose the wrong magnetic order, or give one to a crystal that really has none."], "values": {"conductivity_W_per_m_K": 16, "conductivity_by_axis_W_per_m_K": {"a": 15, "b": 15, "c": 18}, "isotopically_pure_conductivity_W_per_m_K": 16, "conductivity_in_100_nm_grains_W_per_m_K": 8.4, "conductivity_by_axis_within_one_100_nm_grain_W_per_m_K": {"a": 8.7, "b": 8.7, "c": 7.9}, "frequency_below_which_heat_is_carried_in_100_nm_grains_cm-1": {"50%": 100, "90%": 241}, "percent_of_heat_by_the_lowest_three_branches_in_100_nm_grains": 55, "lattice_thermal_diffusivity_mm2_per_s": 5.8, "isochoric_heat_capacity_MJ_per_m3_K": 2.79, "heat_carriers": {"median_free_path_nm": 92, "median_speed_km_per_s": 3.5, "median_lifetime_ps": 22, "percent_of_heat_capacity_that_carries_half_the_heat": 0.77}, "frequency_below_which_heat_is_carried_cm-1": {"50%": 73, "90%": 162}, "percent_of_heat_by_frequency_cm-1": {"0 to 50": 25, "50 to 75": 28, "75 to 100": 15, "100 to 125": 13, "125 to 150": 8, "150 to 175": 2, "175 to 200": 1, "200 to 225": 1, "225 to 250": 1, "over 250": 5}, "percent_of_heat_by_branch": {"1": 28, "2": 19, "3": 25, "4": 5, "5": 10, "6": 3, "7 to 54": 11}, "modes_that_carry_the_most_heat": [{"branch": 3, "at": "q = (0, 0, 1/5)", "equivalent_wavevectors": 2, "frequency_cm-1": 57, "speed_km_per_s": 7.6, "lifetime_ps": 110, "percent_of_heat": 6.8}, {"branch": 3, "at": "q = (1/9, 0, 1/5)", "equivalent_wavevectors": 8, "frequency_cm-1": 73, "speed_km_per_s": 6.5, "lifetime_ps": 36, "percent_of_heat": 6.3}, {"branch": 1, "at": "q = (1/9, 0, 0)", "equivalent_wavevectors": 4, "frequency_cm-1": 30, "speed_km_per_s": 3.7, "lifetime_ps": 130, "percent_of_heat": 4.6}, {"branch": 3, "at": "q = (1/9, 0, 0)", "equivalent_wavevectors": 4, "frequency_cm-1": 47, "speed_km_per_s": 5.7, "lifetime_ps": 48, "percent_of_heat": 4.0}, {"branch": 1, "at": "q = (1/9, 0, 1/5)", "equivalent_wavevectors": 8, "frequency_cm-1": 39, "speed_km_per_s": 3.5, "lifetime_ps": 57, "percent_of_heat": 2.9}, {"branch": 1, "at": "q = (1/9, 1/9, 1/5)", "equivalent_wavevectors": 8, "frequency_cm-1": 38, "speed_km_per_s": 3.0, "lifetime_ps": 66, "percent_of_heat": 2.3}, {"branch": 2, "at": "q = (1/9, 0, 1/5)", "equivalent_wavevectors": 8, "frequency_cm-1": 49, "speed_km_per_s": 4.5, "lifetime_ps": 28, "percent_of_heat": 2.3}, {"branch": 1, "at": "q = (2/9, 1/9, 1/5)", "equivalent_wavevectors": 16, "frequency_cm-1": 60, "speed_km_per_s": 3.7, "lifetime_ps": 26, "percent_of_heat": 2.2}], "heat_capacity_weighted_anharmonic_linewidth_percent_of_frequency": 1.0, "cubic_forces_at_classical_thermal_displacements_percent_of_harmonic": 13, "four_phonon_percent_of_heat_carrying_phonons_scattering": 3, "tunnelling_percent_of_conductivity": 2}, "structure": {"cell": {"a": 4.622, "c": 9.208}, "sites": [["Bi", "2a", 0, 0, 0], ["Cr", "2a", 0, 0, 0.3327], ["Ge", "2a", 0, 0, 0.6667], ["O", "4c", 0.1795, 0.1795, 0.5056], ["O", "4c", 0.1956, 0.1956, 0.8194], ["O", "4c", 0.206, 0.206, 0.1741]], "relaxed_in": "r²SCAN+U (U = 1 eV on Cr)", "starting_structure": "a calculated one from the Alexandria database"}, "ground_state": {"method": "r²SCAN+U", "program": "dft", "energy_above_hull_meV_per_atom": 97, "magnetic_order": "antiferromagnetic"}, "notes_on_the_results": {"notes": ["The conductivity would be 3% higher without four-phonon scattering, and unchanged in the relaxation-time approximation.", "Our own correction for the longest sound waves, which phono3py's mesh samples poorly, gives 15% of the conductivity.", "The grains' walls are taken to scatter every phonon. The conductivity in grains includes 0.31 W/(m K) of tunnelling, which was calculated again with the walls' scattering added to the modes' widths. The values by axis within one grain include tunnelling.", "By the fitted force constants, the lowest optical mode at Γ is 89 cm⁻¹, moving the atoms mostly perpendicular to c, with 82% of its kinetic energy on Bi and 10% on Ge; and the lowest mode of the waves that double the cell, at Z, is 59 cm⁻¹, moving the atoms mostly perpendicular to c, with 65% of its kinetic energy on Bi, 14% on O and 14% on Ge. A mode can be low because its atoms are heavy, so these shares needn't show which atom is held most loosely.", "A separate calculation of its harmonic spectrum, by frozen waves, found no imaginary mode at its own wavevectors."]}, "run_times": {"this_property": ["Drawing of randomly displaced supercells: 2 s on 4 vCPUs (AMD EPYC).", "r²SCAN+U single point, 82 runs (spin-polarised): from 14 s (54 atoms, 12 k-points) to 1.8 min (90 atoms, 3×3×3 k-mesh) on 16 vCPUs, summing to 44 min.", "PBEsol+U single point, 5 runs (18 atoms, spin-polarised): from 17 s (32 k-points, light settings) to 51 s (192 k-points) on 4 vCPUs (Intel Xeon), summing to 2.3 min.", "PBEsol+U single point (18 atoms, 256 k-points, spin-polarised): 17 s on 16 vCPUs (AMD EPYC).", "PBEsol+U search for the lowest filling of the orbitals, 2 runs (18 atoms, 18 k-points, spin-polarised, light settings): 11 to 13 s each on 4 vCPUs.", "PBEsol+U relaxation (18 atoms, 100 k-points, spin-polarised, 6 steps): 21 s on 16 vCPUs (AMD EPYC).", "PBEsol+U single point with band energies (18 atoms, 192 k-points, bands at 104 k-points, spin-polarised): 18 s on 16 vCPUs (AMD EPYC).", "PBEsol+U single point with band energies (18 atoms, 192 k-points, bands at 8 k-points, spin-polarised): 41 s on 4 vCPUs (Intel Xeon).", "PBEsol+U DFPT permittivity and Born charges with their ground state (18 atoms, 192 k-points, 864-point k-mesh for the field's response in a reduced basis, spin-polarised): 6.9 min on 16 vCPUs (AMD EPYC).", "phono3py and FourPhonon, phonon Boltzmann transport with three-phonon scattering and randomly sampled four-phonon processes, after a fit of force constants to given forces (18 atoms, 405 three-phonon q-points): 3.0 min on 16 vCPUs (Intel Xeon).", "Together these used 15 vCPU-hours."]}}